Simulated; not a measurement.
{"film": "amorphous In–Ga oxide (In:Ga = 1:2)", "defect": "one added H", "method": "Plane-wave PAW DFT in VASP 6.6.1, with the potentials In_d, Ga_d_GW, Zn, O and H, at 450 eV, in a periodic amorphous cell of about 72 metal atoms, made self-consistent at the one k-point (¼, ¼, ¼). Each run begins with a rough one in PBEsol, which in a charged cell gives a BRMIX warning, as it starts from neutral atoms. Every run is a single point at a structure that r²SCAN relaxed in our DFT code, in a cell that a learned potential had quenched. A defect's structure is a minimum from a search about one site. It needn't be the lowest there, nor its charge the stable one. The cell has one defect for about 100 O, and a uniform background cancels any charge. Its O are matched to the perfect film's by the least movement, which also names any vacant site, and a distance from the defect is from the nearest of that site and its H. r²SCAN and LAK are meta-GGAs, and HSE06 is a screened hybrid. A shift is a core electron's binding energy, as XPS sees it, less its element's mean in the perfect cell. An initial-state shift has no hole, and is that of the depth of r²SCAN's 1s level, for the metals too. A shift with the hole comes from the cost in total energy of taking an electron from one atom's O 1s, In 3d, Ga 2p or Zn 2p shell and out of the cell, while the valence electrons relax, without spin, and the atoms and the other core electrons are held. That cost less the 1s level's depth is set against its mean over eight O, or two atoms of that metal, drawn at random from the perfect cell, and the difference is added to the initial-state shift. A defect's cell is aligned with the perfect one on the levels of the half of the atoms that lie furthest from the defect. The atoms described are any hydroxyl's O, the nearest metal to any H on metal and, where electrons are trapped, the nearby metal or pair of metals whose spheres gain most s electrons in r²SCAN. Beside an H, those must also match the metals that hold the electrons in our DFT code. If that leaves no O or no metal, the most changed one is added, which is that within 4 Å whose 1s level the defect moves most, up or down. In, Ga and Zn count as bonded to O within 2.65, 2.35 and 2.5 Å, and to H within 2.45, 2.2 and 2.25, and H to O within 1.3.", "film's_making": "The film is modelled by 8 cubic, periodic and stoichiometric cells of 180 atoms, with no surface and no hydrogen of their own. A learned potential cooled each from a melt, at 10 K/ps from 1,900 to 700 K, at no pressure. r²SCAN relaxed the cells to zero pressure, though a cube keeps a shear stress of about 1 GPa, and aged them: it put a vacancy (neutral, and +2) or a proton at each O, or a hydride beside each metal atom, relaxed, undid that and relaxed again, and kept any form that was over 0.04 eV lower with no O–O or metal–metal bond. A wider search can still find lower ones. A sputtered or ALD film isn't made so, and its structure may differ.", "known_errors": "An initial-state shift can have the wrong sign beside a defect: in our first 450 or so defects, r²SCAN's hole added 0.4 to 1.0 eV at a hydroxyl, and took 0.3 to 1.0 eV from a metal with trapped electrons, 0.2 ± 0.1 from a hydride's metal and 0.1 ± 0.2 from an O beside a vacancy. Beside a charged defect that was alone, with no free carriers, the shifts would be roughly 0.2 eV higher for each positive charge and lower for each negative one, which can be 100% of them, and that isn't added. The few drawn atoms leave the zero of the shifts with a hole unsure by about 0.04 eV, or 8% of a shift of 0.5 eV. In five defects' cells, a cutoff of 600 eV or four k-points moved r²SCAN's shifts by at most 0.01 eV, or 2% of their mean size. Between gases, such shifts were within about 5% of those of PySCF with all electrons, though each metal had only two or three gases. No larger cell was tried, and no second code has repeated a film.", "lab_check": "Against hydroxyls' measured O 1s shifts in eight crystalline hydroxides and oxyhydroxides, r²SCAN's were 14% (0.16 eV) off on average, mostly too small, which passes our bar of 25%. LAK's and HSE06's were 12% off. In amorphous InGaZnO₄, ZnGa₂O₄ and ZnAl₂O₄, seven separations of O 1s from a metal's line, less the same in that metal's own oxide, were 92% (0.23 eV) off in r²SCAN, which misses that bar, though the sources themselves scatter by 0.1 to 0.3 eV. The shifts of metal–metal bonds in GaSe and InSe had the right sign and were 33% too small, but are too few for a test. No shift at a vacancy or a hydride was checked.", "series": "XPS shifts: added H atoms in amorphous In–Ga oxide (In:Ga = 1:2)", "cell": {"name": "cell 2, site 166", "atoms_with_no_defect": "In24 Ga48 O108", "side_Å": 13.1, "film's_density_g/cm³": 5.82}, "charge": "−1", "hydrogen_is": "H on metal", "atoms_within_4_Å_of_the_defect_or_described_below,_by_their_numbers_in_this_cell,_xyz_in_Å": "H 180: 0.00 0.00 0.00; Ga 43: -0.79 -0.76 1.08; Ga 56: 0.88 -0.59 -1.78; O 82: -0.97 -0.47 -1.99; O 166: 2.17 -1.04 -0.29; O 140: 1.64 1.18 -1.51; O 138: -1.23 0.71 2.12; O 96: -0.80 2.53 -0.60; O 169: 1.81 1.48 1.42; In 23: -0.18 2.37 1.40; O 88: 0.37 -1.88 2.00; Ga 51: 2.67 0.73 0.01; In 17: -2.11 1.19 -1.65; O 142: -2.39 -1.65 0.77; Ga 60: 0.61 2.67 -1.79; Ga 48: 2.15 -2.00 1.53; O 95: 1.26 -2.43 -2.05; O 159: -3.40 1.28 -0.02; O 108: 1.02 -0.08 -3.73; O 103: 3.39 -0.61 2.00", "about_this_form": ["This form came from a search for H on metal, which usually isn't the lowest at this charge: in r²SCAN a hydroxyl beside a metal–metal bond is often lower."], "atoms": [{"line": "O 1s of atom 82", "is": "the most changed O within 4 Å", "neighbours_(and_how_many_O_each_metal_has)": "Ga at 1.86 Å (5 O), In at 2.04 Å (5 O), In at 2.14 Å (6 O); H at 2.26 Å", "from_the_defect_Å": 2.26, "in_the_perfect_film": "Ga at 1.87 Å (5 O), Ga at 1.88 Å (4 O), In at 2.14 Å (6 O)", "moved_from_there_Å": 0.99, "initial-state_shift_in_r²SCAN_eV": -0.26, "of_which_the_change_from_the_perfect_film_eV": -0.88, "shift_with_the_hole_eV": {"r²SCAN": -0.35, "LAK": -0.35, "HSE06": -0.33}}, {"line": "Ga 2p of atom 43", "is": "the nearest metal to an H on metal", "neighbours": "O at 1.85, 1.86 and 1.86 Å; H at 1.53 Å; nearest metal Ga at 2.94 Å", "from_the_defect_Å": 1.53, "in_the_perfect_film": "O at 1.85, 1.85, 1.87 and 1.88 Å; nearest metal Ga at 2.93 Å", "moved_from_there_Å": 0.32, "initial-state_shift_in_r²SCAN_eV": -0.28, "of_which_the_change_from_the_perfect_film_eV": -0.43, "shift_with_the_hole_eV": {"r²SCAN": -0.39, "LAK": -0.45, "HSE06": -0.43}}], "other_atoms_within_4_Å": {"columns": "the atom (and its neighbours), its distance from the defect in Å, its initial-state shift in r²SCAN, and the change in that from the perfect film, in eV", "rows": ["Ga 56 (5 O and 1 H, was 5 O) 2.08 0.01 -0.04", "O 166 (Ga4) 2.42 -0.23 -0.18", "O 140 (Ga3) 2.52 0.08 0.00", "O 138 (In2Ga) 2.55 -0.34 -0.32", "O 96 (In2Ga) 2.73 0.12 0.04", "O 169 (InGa2) 2.74 -0.28 -0.11", "In 23 (5 O) 2.75 -0.08 -0.07", "O 88 (Ga3) 2.77 -0.11 -0.15", "Ga 51 (4 O) 2.77 -0.22 -0.17", "In 17 (5 O, was 6 O) 2.93 0.29 -0.07", "O 142 (InGa2) 3.01 -0.09 -0.24", "Ga 60 (4 O) 3.27 0.22 0.11", "Ga 48 (5 O) 3.31 -0.41 -0.12", "O 95 (Ga3) 3.42 -0.26 -0.08", "O 159 (In4) 3.63 -0.03 0.00", "O 108 (Ga3) 3.87 0.04 -0.45", "O 103 (InGa2) 3.99 -0.21 -0.24"]}, "initial-state_shifts_in_r²SCAN_of_the_cell's_108_O": {"mean_change_from_the_perfect_film_of_the_12_within_4_Å_eV": -0.22, "greatest_eV": {"here": 1.06, "at_the_same_sites_in_the_perfect_film": 0.82}, "number_over_+0.8_eV": {"here": 1, "at_the_same_sites_in_the_perfect_film": 1}}, "rough_addition_to_the_shifts_beside_the_defect_if_it_were_alone,_with_no_background_or_free_carriers,_as_a_point_charge_in_the_film's_calculated_static_permittivity_eV": -0.2, "mean_seconds_for_one_hole_on_16_vCPUs,_with_the_last_two_starting_from_r²SCAN's_orbitals": {"the start in PBEsol": 270, "r²SCAN": 434, "LAK": 569, "HSE06": 2825}, "run_times": ["r²SCAN ground state, with core levels and field gradients, in VASP, 2 runs (180 to 181 atoms): 423 to 780 s each on 16 vCPUs (AMD EPYC).", "single points with a core hole in r²SCAN, then LAK, then HSE06, in VASP, 2 runs (181 atoms): 4,008 to 4,192 s each on 16 vCPUs (AMD EPYC, Intel Xeon).", "LAK ground state, with core levels and field gradients, in VASP (181 atoms): 788 s on 16 vCPUs (Intel Xeon).", "HSE06 ground state, with core levels and field gradients, in VASP (181 atoms): 3,425 s on 16 vCPUs (AMD EPYC)."]}